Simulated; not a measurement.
{"formula": "Ni3V(PO4)4", "space_group": "Pm", "property": "Bader charges", "method": {"name": "r²SCAN+U (U = 2.4 eV on Ni and 1 eV on V), with Bader's analysis of the density", "program": "our DFT code", "known_error": "In our tests on over 100 crystals, our DFT code's and VASP's mean charges of an element differed by 0.01 e in the median, and by about 0.3 e at most, in perchlorates, where our DFT code's match a calculation with all the electrons."}, "notes": ["Sites are numbered by element in the order of the structure's list, and are given only where an element's atoms differ by 0.05 e or more.", "A Bader charge is not an oxidation state: in a salt it's usually smaller, and in an alloy it also counts how the atoms share the space.", "Our own script averages the atoms' charges, and gives any maximum of the density on a bond between two like atoms of a non-metal or metalloid to those atoms.", "Electrons between the atoms, as in an electride, count as an atom's unless the density has a maximum there.", "The remaining notes are on the crystal's structure and ground state.", "r²SCAN+U can choose the wrong magnetic order, or give one to a crystal that really has none."], "caution": "The crystal's structure or ground state is in some doubt; see the notes after the results.", "structure": {"cell": {"a": 4.746, "b": 5.693, "c": 9.744, "beta": 91.34}, "sites": [["Ni", "1a", 0, 0, 0], ["Ni", "1a", 0.399, 0, 0.4977], ["Ni", "1b", 0.5034, 0.5, 0.0396], ["V", "1b", 0.9055, 0.5, 0.5465], ["P", "1a", 0.5655, 0, 0.1773], ["P", "1a", 0.8758, 0, 0.6845], ["P", "1b", 0.0462, 0.5, 0.8678], ["P", "1b", 0.319, 0.5, 0.3633], ["O", "1a", 0.1876, 0, 0.6663], ["O", "1a", 0.2452, 0, 0.1585], ["O", "1a", 0.6182, 0, 0.3321], ["O", "1a", 0.7747, 0, 0.8283], ["O", "1b", 0.0997, 0.5, 0.7038], ["O", "1b", 0.2805, 0.5, 0.2134], ["O", "1b", 0.632, 0.5, 0.4106], ["O", "1b", 0.7338, 0.5, 0.8743], ["O", "2c", 0.1637, 0.2977, 0.442], ["O", "2c", 0.2051, 0.2894, 0.9314], ["O", "2c", 0.7132, 0.2102, 0.1061], ["O", "2c", 0.7327, 0.2139, 0.6007]], "relaxed_in": "r²SCAN+U (U = 2.4 eV on Ni and 1 eV on V)", "starting_structure": "a calculated one from the Alexandria database"}, "values": {"mean_charges_e": {"Ni": 1.48, "V": 2.39, "P": 3.86, "O": -1.39}, "charges_of_unlike_sites_e": {"Ni1": 1.51, "Ni2": 1.45, "Ni3": 1.48, "O1": -1.48, "O2": -1.36, "O3": -1.43, "O4": -1.44, "O5": -1.22, "O6": -1.47, "O7": -1.34, "O8": -1.47, "O9": -1.38, "O10": -1.4, "O11": -1.41, "O12": -1.34}, "mean_basin_volumes_Å3": {"Ni": 8.7, "V": 6.6, "P": 2.8, "O": 13.7}}, "ground_state": {"method": "r²SCAN+U", "program": "our DFT code", "energy_above_hull_meV_per_atom": 107, "magnetic_order": "ferromagnetic", "kind_of_order_is_decided_in_this_method": false}, "notes_on_the_results": {"notes": ["The remaining notes are on the crystal's structure and ground state.", "The magnetic order is undecided, since the lowest states are too close to rank with confidence.", "The crystal comes out as a metal with its U, which suits insulators: a U favours moments, and an order of charges or orbitals that would open a gap can be missed."]}, "run_times": {"this_property": ["Our DFT code, r²SCAN+U single point with Bader charges (24 atoms, 360 k-points, spin-polarised): 3.7 min on 16 vCPUs (AMD EPYC)."]}}